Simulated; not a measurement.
{"formula": "La11Mg9Ag4", "space_group": "Cmmm", "property": "electric field gradients and quadrupole couplings", "method": {"name": "r²SCAN", "program": "dft", "known_error": "In our tests on 74 crystals, none a known magnet or with a U, 83 quadrupole couplings lay typically 10% from the measured ones, but small ones can be far off, and in four salts with nearly degenerate d orbitals Fe's Mössbauer splittings were mostly 1.6 to 3 times too large."}, "notes": ["The gradients are for atoms at rest. Vzz is the tensor's principal value of largest size. A coupling is the size of eQVzz/h, for the isotope's tabulated quadrupole moment Q (Stone, IAEA, INDC(NDS)-0833, 2021). A site's number counts its element's sites in the structure's order.", "The gradients are those of the magnetic state, whose order, uneven filling of the orbitals or slight distortion can give a site a gradient or an asymmetry that the structure's symmetry forbids. Where it makes a site's atoms differ, the largest is given. An NQR line leaves out the hyperfine field of that order, which would split it."], "caution": "Some of these results are doubtful; see the notes after them.", "structure": {"cell": {"a": 15.633, "b": 23.576, "c": 3.871}, "sites": [["La", "2a", 0, 0, 0], ["La", "4g", 0.2983, 0, 0], ["La", "4i", 0, 0.1615, 0], ["La", "4i", 0, 0.371, 0], ["La", "8p", 0.2342, 0.1773, 0], ["Mg", "2c", 0.5, 0, 0.5], ["Mg", "8q", 0.1017, 0.266, 0.5], ["Mg", "8q", 0.1437, 0.0724, 0.5], ["Ag", "8q", 0.1543, 0.3991, 0.5]], "relaxed_in": "r²SCAN", "starting_structure": "a calculated one from the Alexandria database"}, "values": {"sites": {"La1": {"Vzz_1e21_V_per_m2": -7.64, "asymmetry": 0.97, "isotope": "139La", "quadrupole_coupling_size_MHz": 38.0, "highest_NQR_line_MHz": 7.32}, "La2": {"Vzz_1e21_V_per_m2": 7.77, "asymmetry": 0.69, "Vzz_axis": "along c", "isotope": "139La", "quadrupole_coupling_size_MHz": 38.7, "highest_NQR_line_MHz": 7.88}, "La3": {"Vzz_1e21_V_per_m2": 7.71, "asymmetry": 0.25, "Vzz_axis": "along a (towards a neighbouring La)", "isotope": "139La", "quadrupole_coupling_size_MHz": 38.4, "highest_NQR_line_MHz": 8.17}, "La4": {"Vzz_1e21_V_per_m2": -6.23, "asymmetry": 0.82, "Vzz_axis": "along a", "isotope": "139La", "quadrupole_coupling_size_MHz": 31.0, "highest_NQR_line_MHz": 6.17}, "La5": {"Vzz_1e21_V_per_m2": 7.12, "asymmetry": 0.15, "Vzz_axis": "at 78° to its shortest bond (to Ag)", "isotope": "139La", "quadrupole_coupling_size_MHz": 35.5, "highest_NQR_line_MHz": 7.58}, "Mg1": {"Vzz_1e21_V_per_m2": 0.46, "asymmetry": 0.7, "isotope": "25Mg", "quadrupole_coupling_size_MHz": 2.23, "highest_NQR_line_MHz": 0.619}, "Mg2": {"Vzz_1e21_V_per_m2": 0.58, "asymmetry": 0.51, "isotope": "25Mg", "quadrupole_coupling_size_MHz": 2.81, "highest_NQR_line_MHz": 0.807}, "Mg3": {"Vzz_1e21_V_per_m2": 0.38, "asymmetry": 0.88, "isotope": "25Mg", "quadrupole_coupling_size_MHz": 1.82, "highest_NQR_line_MHz": 0.491}, "Ag": {"Vzz_1e21_V_per_m2": 9.76, "asymmetry": 0.34}}}, "ground_state": {"method": "r²SCAN", "program": "dft", "energy_above_hull_meV_per_atom": 12, "magnetic_order": "ferromagnetic", "kind_of_order_is_decided_in_this_method": false}, "notes_on_the_results": {"notes": ["At Mg1, Mg2, Mg3 and Ag, a coarser mesh of k-points may change the gradient by up to a quarter, or by 0.04 × 10²¹ V/m² where it is small.", "Where the asymmetry is near 1, Vzz's sign and axis say little.", "The remaining notes are on the crystal's structure and ground state.", "The magnetic order is undecided, since the lowest states are too close to rank with confidence. DFT often gives a metal weak moments that the real one lacks, so this one's may not be real."]}, "run_times": {"this_property": ["r²SCAN single point with electric field gradients, 2 runs (24 atoms, spin-polarised): 2.0 min (168 k-points) and 3.0 min (264 k-points) on 16 vCPUs (AMD EPYC)."]}}